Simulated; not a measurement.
{"formula": "Hf3O3N2", "space_group": "Cm", "property": "point defect", "of": {"defect": "interstitial H"}, "method": {"name": "HSE06 supercell at one k-point, with the atoms held where r²SCAN left them after a search in PBEsol, and corrected for its size", "program": "VASP 6.6.1, with our DFT code for the band gap and the permittivities, and pydefect 0.10.1 for the correction", "known_error": "Hydrogen's levels were 0.09 eV from measured ones on average in eight semiconductors, though in wide gaps it came out deep where a shallow state is also seen."}, "notes": ["Charges from +1 to −3 were calculated, in a supercell of 80 atoms whose images lie 10.5 Å apart. There, at one mean-value k-point, away from Γ, VASP relaxed 19 defect structures with PBEsol, and then, with r²SCAN, the best at each charge that the defect held. A relaxation stops, often at its first step in the second functional, once it is predicted to gain under 4 meV more in the first or 8 meV in the second, and that gain is counted. One that runs out of steps may have up to 50 meV left. The size correction (after Kumagai and Oba) uses a static permittivity of 12 to 22 by axis.", "The study in r²SCAN has these doubts. A charge more negative than −1 would be unusual for this defect, and isn't counted. Its last electrons may be trapped on the host's atoms beside it. Whether a charge more negative than −1 is stable isn't known, since that turns on an energy that this method can't give. The hybrid ran only on its structures, so a level beside a charge of −2 isn't settled here either.", "Only its likeliest places were calculated, so a lower one may have been missed. Only the nearest neighbours are listed, so longer bonds may be left out.", "The remaining notes are on the crystal's structure and ground state.", "The gap in r²SCAN is typically 20 to 30% too narrow, by our tests."], "caution": "Some of these results are doubtful; see the notes after them.", "structure": {"cell": {"a": 10.465, "b": 4.037, "c": 10.541, "beta": 90.37}, "sites": [["Hf", "2a", 0, 0, 0], ["Hf", "2a", 0.0023, 0, 0.378], ["Hf", "2a", 0.0527, 0, 0.6809], ["Hf", "2a", 0.6686, 0, 0.1891], ["Hf", "2a", 0.7135, 0, 0.5004], ["Hf", "2a", 0.7164, 0, 0.8716], ["O", "2a", 0.1076, 0, 0.1846], ["O", "2a", 0.1689, 0, 0.866], ["O", "2a", 0.8147, 0, 0.3211], ["O", "2a", 0.8191, 0, 0.0563], ["O", "2a", 0.9043, 0, 0.5531], ["O", "2a", 0.9083, 0, 0.8248], ["N", "2a", 0.1591, 0, 0.5114], ["N", "2a", 0.5565, 0, 0.3553], ["N", "2a", 0.5621, 0, 0.0102], ["N", "2a", 0.6225, 0, 0.6931]], "relaxed_in": "r²SCAN", "starting_structure": "a calculated one from the Alexandria database"}, "values": {"host_band_gap_eV": 4.43, "stable_charges": [1, -1], "further_charges_may_be_stable": true, "transition_levels": [{"charges": "+1/-1", "above_valence_band_eV": 2.96, "below_conduction_band_eV": 1.47}]}, "ground_state": {"method": "r²SCAN", "program": "our DFT code", "energy_above_hull_meV_per_atom": 20, "magnetic_order": "none"}, "notes_on_the_results": {"notes": ["VASP then ran HSE06 on six of the defect's structures and on the perfect cell, with the atoms held. Those are the states that were stable in r²SCAN or might become so, and the hybrid hasn't tested any other charge. The valence-band top is the perfect cell's highest level, moved by r²SCAN's step from its k-point to the true top, and the gap of 4.4 eV is HSE06's by our DFT code. These values leave out spin–orbit coupling, which narrows the ground state's gap by 0.03 eV.", "As the Fermi level rises through the gap, the defect's charge seems to go from +1 to −1, then −2. (+1/−1) lies 2.96 eV above the valence-band top and 1.47 eV below the conduction-band bottom. It takes more than one electron at once (negative U), and there the charge 0 lies 1.42 eV higher by a hydrogen-like estimate. (−1/−2) isn't settled, and came out 4.37 eV above the valence-band top and 0.06 eV below the conduction-band bottom.", "Counting from the valence-band top, the study from r²SCAN's energies, in the same gap, has (+1/−1) at 2.82 eV; (−1/−2) at 4.24 eV; (−2/−3) at 4.38 eV. Not all of that study's levels are settled.", "At a charge of +1, it has 1 N at 1.04 Å. At a charge of −1, it has 2 Hf at 1.96 to 2.05 Å and 3 O at 2.22 to 2.29 Å. At a charge of −2, with one unpaired electron and 56% of the atoms' spin on two Hf, it has 2 Hf at 1.89 to 1.98 Å and 1 O at 2.25 Å.", "That near the conduction-band bottom, and at so high a charge, (−1/−2) may not lie in the gap at all, given the error of the correction for the cell's size.", "HSE06 often makes so wide a gap too narrow, by a few tenths of an eV or, in the widest, by over 2 eV, so levels may lie further from one edge or both than is given, and one just inside the true gap may be missed.", "The remaining notes are on the crystal's structure and ground state.", "The crystal lies 20 meV per atom above another structure of this formula, one from our own calculations in space group Cmc2_1."]}, "run_times": {"this_property": ["Our DFT code, r²SCAN single point (16 atoms, 48 k-points): 20 s on 4 vCPUs (AMD EPYC).", "Our DFT code, HSE06 single point with band energies (16 atoms, 24 k-points, bands at 3 k-points): 87 s on 16 vCPUs (AMD EPYC).", "Our DFT code, r²SCAN single point with band energies (16 atoms, 98 k-points, bands at 4 k-points): 25 s on 4 vCPUs (AMD EPYC).", "Our DFT code, r²SCAN DFPT Γ-point phonons, permittivity and Born charges with their ground state (16 atoms, 48 k-points, further k-points of its own for the field's response): 89 s on 16 vCPUs (AMD EPYC).", "pydefect, finite-size charge corrections, 28 runs: 2 to 3 s each on 4 vCPUs, summing to 62 s.", "Its runs, timed or not, include those on the perfect crystal, and the semilocal search for the defect's structures."]}}